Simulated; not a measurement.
{"formula": "MoCr2Ir5", "space_group": "Fmm2", "property": "orbital make-up of the electronic states", "method": {"name": "r²SCAN, with Löwdin's projections of the states", "program": "our DFT code", "known_error": "In our tests on 61 crystals, our DFT code and VASP agreed within 0.05 eV on a centre and 1 point on a share nine times in ten, but another choice of orbitals often changes a share by 10 to 60% of itself, and typically moves a centre by 0.1 eV, or by 0.3 for an early metal's d and 0.7 for a metal's p."}, "notes": ["Our DFT code projects the states on free atoms' orbitals, made orthogonal by Löwdin's method, and our own script averages over energy, so counts and shares are approximate.", "A shell's centre is the mean energy of the middle 80% of its filled states, over all its element's atoms, and its marks are the means around their 10% and 90% points. Its count includes its share of the bonds, so a formally empty shell has one too.", "Energies are from the Fermi level, and states are counted down to −12 eV, or −17 for Mo 4d and Cr 3d. A shell may have gaps between its marks, so its centre is a mean and needn't be a level. Weight in a distant band can pull a mark far out, and the centre too.", "Densities of states are of both spins, and are converged to about 5%, except beside narrow peaks and in dips. Those at the Fermi level are averaged over about 0.1 eV, so beside a steep edge they take in its tail.", "The rest of the states lies in shells that aren't named, such as most elements' outer s, or in no orbital, as between the atoms. Most metals' empty p shells aren't projected on, so their neighbours' counts and shares take in part of that weight.", "These states are calculated without spin–orbit coupling, which would split Ir 5d.", "The remaining notes are on the crystal's structure and ground state.", "r²SCAN puts the magnetic metals Cr, Fe and Co too low in energy beside many of their compounds, so one that has been made can seem unstable, most of all where that element is among its competing phases.", "r²SCAN can give a metal moments that are too large, or that the real one lacks, and can choose the wrong order."], "values": {"filled_shells": {"Mo 4d": {"electrons_per_atom": 5.2, "centre_eV": -3.52, "lower_mark_eV": -6.6, "upper_mark_eV": -0.8}, "Cr 3d": {"electrons_per_atom": 5.0, "centre_eV": -2.5, "lower_mark_eV": -5.5, "upper_mark_eV": -0.8}, "Ir 5d": {"electrons_per_atom": 7.8, "centre_eV": -3.88, "lower_mark_eV": -6.4, "upper_mark_eV": -1.3}}, "states_at_the_fermi_level_per_eV_per_atom": 0.54, "mean_states_per_eV_per_atom_in_ranges_from_the_fermi_level": {"−1.5 to 0 eV": 0.81, "−0.3 to 0 eV": 0.63, "0 to 0.3 eV": 0.7, "0 to 1.5 eV": 0.94}, "shares_at_the_fermi_level_percent": {"Ir 5d": 50, "Cr 3d": 27, "Mo 4d": 12, "the rest": 10}, "states_at_the_fermi_level_per_eV_per_atom_of_its_element": {"Mo 4d": 0.54, "Cr 3d": 0.6, "Ir 5d": 0.44}}, "structure": {"cell": {"a": 5.458, "b": 8.704, "c": 9.434}, "sites": [["Mo", "4a", 0, 0, 0], ["Cr", "8c", 0, 0.244, 0.3317], ["Ir", "4a", 0, 0, 0.5026], ["Ir", "8b", 0.25, 0.25, 0.0815], ["Ir", "8d", 0.247, 0, 0.7581]], "relaxed_in": "r²SCAN", "starting_structure": "a calculated one from the Alexandria database"}, "ground_state": {"method": "r²SCAN", "program": "our DFT code", "energy_above_hull_meV_per_atom": 36, "magnetic_order": "antiferromagnetic"}, "notes_on_the_results": {"notes": ["Within 1.5 eV of the Fermi level the density of states, per eV and atom and averaged over about 0.1 eV, is highest (1.26) at the lower end of that range. Within 1.5 eV of the Fermi level it is lowest (0.54) at −0.05 eV."]}, "run_times": {"this_property": ["Our DFT code, r²SCAN single point with density of states (8 atoms, 9×9×9 k-mesh, 16×16×16 k-mesh for the density of states, spin-polarised): 3.9 min on 16 vCPUs (AMD EPYC)."]}}